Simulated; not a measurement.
{"compound": "Pt2(CO)2Cl4", "formula": "C2Cl4O2Pt2", "g_per_mol": 588.0, "ligands_with_charges_guessed_from_their_bond_lengths": {"CO": "[C-]#[O+], bound by 1 C", "Cl": "[Cl-], bound 2 by 1 Cl, 2 by 1 Cl to 2 metal atoms"}, "crystal": "The start is a measured structure (Prof. Clemente Dore Augusto and Prof. Marzotto Armando, 2004, doi:10.1107/S0108768104006391; COD 2102529). As it's used here, it's in P4_2/m and is made of molecules, with 2 C2Cl4O2Pt2 in a primitive cell.", "method": "Plane-wave PAW DFT in VASP 6.6.1, at 520 eV, without spin–orbit coupling. rev-vdW-DF2 relaxed the crystal, with its cell and in its starting symmetry unless a mode at Γ proved clearly unstable, and the free molecule. r²SCAN-D4, r²SCAN+rVV10 and, in all but the dearest crystals, PBE0-D4 are single points on those structures. The compound is taken to stay this crystal and to evaporate whole: melting, other crystal forms, the loss of a ligand and decomposition weren't calculated, so a value doesn't show that it can be sublimed. Each molecule is in a cube that keeps it over 9 Å from its images, with a dipole correction. The crystal's k-mesh is 4×2×2 for its energies, in a primitive cell of 3.7×10.8×10.8 Å. PBE0's exact exchange is cut off at 7 Å in both phases. No other size of molecule was tried in the vapour. Every method shares rev-vdW-DF2's harmonic vibrations. The crystal has no thermal expansion or disorder, which overstates the entropy of sublimation and the pressure. The gas is ideal, with one conformer and any mirror image. Above its melting point the real pressure is the liquid's, which is lower. The vibrations come from finite differences, of 0.007 Å in the gas and 0.007 Å in the crystal, in a cell of 120 atoms at one k-point, with Phonopy and no dipole–dipole correction. Imaginary modes count as real, and none as under 8 cm⁻¹.", "known_errors": ["In a check against measurements, rev-vdW-DF2 met our marks for enthalpies and temperatures, but missed our mark for changes between like compounds. They're mostly halides, carbonyls, cyclopentadienyls and β-diketonates, with no amide or alkoxide. Some vibrations, single points and gases' shapes were redone after its first scores.", "On 69 measured crystals the enthalpy's mean error was 13% in rev-vdW-DF2, 13% in r²SCAN-D4, 19% in r²SCAN+rVV10 and 11% in PBE0-D4, with biases of +8%, +3%, +17% and +3%. Part of that is the measurements', as two of one compound differ by 13% on average, in the 39 that have several. In rev-vdW-DF2 the change between 92 like pairs was off by 14 kJ/mol (81% of its mean size), with the right sign in 40 of the 53 changes of 10 kJ/mol or more.", "On 29, the kelvins at which a measured pressure is reached were off by 8%, 12%, 8% and 12%, in that order of methods, and the pressures by a mean 1.0, 1.6, 1.0 and 1.7 powers of ten. For the 16 metal-organics, hypothetical packings included, log10 of the calculated pressure over the measured one averaged +1.2, +1.9, +0.1 and +2.4, and 9 M(acac)3's entropies of sublimation were 12 to 20% too high, which r²SCAN+rVV10's high enthalpies offset.", "Hypothetical packings were off by 24% in 25 enthalpies and 15% in 6 temperatures, in rev-vdW-DF2. The worst temperature, ZrBr4's, was off by -44%.", "A second DFT program, our DFT code, repeated 44 early crystals' static energies on the same structures. It differed by a mean 1.5% in r²SCAN+rVV10, but was always lower in rev-vdW-DF2: by 4 to 7% for compounds with carbon, and by up to 18% for halides.", "In small crystals, 680 eV (six tested) or finer grids (five) moved the static energies by 0.6% at most. Another 3 Å on the least vacuum and the mesh's least repeat (eleven) moved them by up to 0.3%, or 2% in SbI3. A larger cell for the vibrations moved six crystals' entropies by up to 1.6%, and their lowest optical modes by up to 7%, but in 39 whose first cell had forces of over 0.04 eV/Å it moved the entropy by up to 6%, and in 17 of those a low mode by 10 to 58%. ", "For a random 30 early molecules of over 35 atoms, a longer search of the gas's shapes, from another seed, gained at most 0.6 kJ/mol (0.3% of the static energy). "], "spin": {"net_unpaired_electrons": "0", "about": "No other spin of the crystal's own molecule was calculated. The monomer's spin was chosen separately."}, "sublimation": [{"change": "Pt2(CO)2Cl4, crystal → Pt2(CO)2Cl4, gas", "static_energy_kJ_per_mol": {"rev-vdW-DF2": 83.3, "r²SCAN-D4": 79.7, "r²SCAN+rVV10": 91.7, "PBE0-D4": 86.4, "range": "12.0 kJ/mol, 14% of their mean size"}, "enthalpy_at_298_K_kJ_per_mol": {"rev-vdW-DF2": 78.6, "r²SCAN-D4": 74.9, "r²SCAN+rVV10": 87.0, "PBE0-D4": 81.6, "range": "12.1 kJ/mol, 15% of their mean size"}, "entropy_at_298_K_and_1_bar_J_per_mol_K": 216, "zero_point_change_kJ_per_mol": -2.2}, {"change": "1/2 Pt2(CO)2Cl4, crystal → PtCCl2O (the monomer), gas", "static_energy_kJ_per_mol": {"rev-vdW-DF2": 159.5, "r²SCAN-D4": 161.8, "r²SCAN+rVV10": 170.8, "PBE0-D4": 173.1, "range": "13.6 kJ/mol, 8% of their mean size"}, "enthalpy_at_298_K_kJ_per_mol": {"rev-vdW-DF2": 154.0, "r²SCAN-D4": 156.3, "r²SCAN+rVV10": 165.3, "PBE0-D4": 167.6, "range": "13.6 kJ/mol, 8% of their mean size"}, "entropy_at_298_K_and_1_bar_J_per_mol_K": 198, "zero_point_change_kJ_per_mol": -4.1}], "vapour_pressure_over_the_crystal": {"°C": [-25, 25, 75], "log10_Pa": {"r²SCAN-D4": [0.5, 3.1, 5.0], "r²SCAN+rVV10": [-2.1, 1.0, 3.2], "PBE0-D4": [-0.9, 2.0, 4.0]}, "K_at_which_it_is_133_Pa_(1_Torr)": {"rev-vdW-DF2": 290, "r²SCAN-D4": 277, "r²SCAN+rVV10": 321, "PBE0-D4": 301, "range": "44 K, 15% of their mean size"}, "share_of_the_molecules_there": {"Pt2(CO)2Cl4": {"rev-vdW-DF2": 1.0, "r²SCAN-D4": 1.0, "r²SCAN+rVV10": 1.0, "PBE0-D4": 1.0}, "PtCCl2O (the monomer)": {"rev-vdW-DF2": 3.2e-15, "r²SCAN-D4": 5.6e-17, "r²SCAN+rVV10": 2.3e-14, "PBE0-D4": 1.6e-16}}}, "parts_of_the_first_static_energy_kJ_per_mol": {"parting_the_rigid_molecules_in_rev-vdW-DF2": 84.9, "their_relaxing_in_the_gas_in_rev-vdW-DF2": -1.6, "the_D4_term_of_r²SCAN-D4": 59.1, "the_D4_term_of_PBE0-D4": 124.9}, "in_rev-vdW-DF2": {"mean_bonds_Å": {"measured": {"Pt–Cl": 2.267, "Pt–C": 1.852}, "relaxed_crystal": {"Pt–Cl": 2.343, "Pt–C": 1.827}, "gas": {"Pt–Cl": 2.337, "Pt–C": 1.834}}, "crystal": {"density_g_per_cm3": 4.556, "short_contacts_between_molecules_Å": {"O···C": 3.21, "Cl···Cl": 3.65, "Cl···C": 3.68, "Pt···Pt": 3.69}, "lowest_optical_modes_at_Γ_cm-1": "13 18 18 28 31 34 34 35 42 42 52 58", "space_group": "P4_2/m", "hall_symbol": "-P 4c", "cell_Å_and_degrees": [10.785, 10.785, 3.685, 90.0, 90.0, 90.0], "fractional_sites": "Pt 0.3826 0.1140 0.0000; Cl 0.3900 0.3256 0.0000; Cl 0.6022 0.1059 0.0000; O 0.1065 0.1305 0.0000; C 0.2135 0.1226 0.0000"}, "gas": {"Pt2(CO)2Cl4": {"search": "The learned potential OrbMol-v2 relaxed 16 shaken starts, with any groups turned, and no other isomer tried. DFT relaxed the shape that it has in the crystal's start, and the potential's lowest. They ended within 0.3 kJ/mol.", "ligand_atoms_at_bonding_distance": "Pt has 1 C and 3 Cl (×2)", "dipole_D": 0.55, "symmetry_within_0.3_Å": {"symmetry_number": 2, "is_chiral": true}, "lowest_modes_cm-1": "15 53 64 80 86 101 102 118 120 139 274 284", "structure_Å": "Pt 0.565 -1.079 -1.161; Pt -0.545 1.148 1.103; Cl -0.610 -2.491 -2.510; Cl 0.431 1.871 3.031; Cl -1.325 0.332 -0.977; Cl 1.574 0.527 0.254; O 2.949 -2.865 -1.364; O -3.228 1.902 2.174; C 2.033 -2.171 -1.284; C -2.195 1.612 1.755"}, "PtCCl2O (the monomer)": {"search": "The learned potential OrbMol-v2 relaxed 24 shaken starts, with its groups turned and its ligands swung about the metal. DFT relaxed the shape that it has in the crystal's start, and the potential's lowest. They ended within 0.3 kJ/mol.", "net_unpaired_electrons": 0, "ligand_atoms_at_bonding_distance": "Pt has 1 C and 2 Cl", "dipole_D": 0.54, "symmetry_within_0.3_Å": {"symmetry_number": 2}, "lowest_modes_cm-1": "40 98 115 353 363 415 427 600 2087", "structure_Å": "Pt -0.058 -0.100 0.041; Cl 0.689 -1.675 -1.380; Cl -1.236 0.732 1.766; O 1.330 2.293 -0.940; C 0.783 1.350 -0.553"}}}, "run_times": ["r²SCAN single point on a molecule, to choose its spin, in VASP, 3 runs (5 to 10 atoms): 29 to 68 s each on 16 vCPUs (AMD EPYC).", "rev-vdW-DF2 relaxation of a crystal and its cell in VASP (20 atoms): 166 s on 16 vCPUs (AMD EPYC).", "rev-vdW-DF2 force constants of a crystal by finite differences in VASP (120 atoms): 4,381 s on 16 vCPUs (Intel Xeon).", "phonons and free energies from the force constants, in Phonopy (20 atoms): 3 s on 4 vCPUs (AMD EPYC).", "single points on a crystal, up to r²SCAN+rVV10, in VASP (20 atoms): 80 s on 16 vCPUs (AMD EPYC).", "single points on a crystal, up to PBE0, in VASP (20 atoms): 458 s on 16 vCPUs (AMD EPYC).", "rev-vdW-DF2 single point on a molecule in its crystal's shape, in VASP (10 atoms): 81 s on 16 vCPUs (AMD EPYC).", "a search of a molecule's shapes, with the learned potential OrbMol-v2, 3 runs (5 to 10 atoms): 15 to 18 s each on 8 vCPUs (AMD EPYC, Intel Xeon).", "rev-vdW-DF2 relaxation of a molecule in VASP, 4 runs (5 to 10 atoms): 285 to 655 s each on 16 vCPUs (AMD EPYC, Intel Xeon).", "rev-vdW-DF2 force constants of a molecule by finite differences in VASP, 2 runs (5 to 10 atoms): 564 to 894 s each on 16 vCPUs (AMD EPYC, Intel Xeon).", "single points on a molecule, up to r²SCAN+rVV10, in VASP, 2 runs (5 to 10 atoms): 168 to 213 s each on 16 vCPUs (AMD EPYC, Intel Xeon).", "single points on a molecule, up to PBE0, in VASP, 2 runs (5 to 10 atoms): 102 to 121 s each on 16 vCPUs (AMD EPYC, Intel Xeon)."]}